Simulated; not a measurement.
{"film": "amorphous In–Ga oxide (In:Ga = 1:2)", "defect": "one added F", "series": "Added F atoms in amorphous In–Ga oxide (In:Ga = 1:2), from site to site", "method": "Plane-wave PAW DFT in our DFT code, at the one k-point (¼, ¼, ¼) and at the film's own fixed lattice. r²SCAN found the structures, with the middle of a smooth cutoff at 330 eV in the searches and then at 540 eV. HSE06, DD-PBE0 and HISS are single points at those structures, at 510 eV. DD-PBE0 has 1/ε∞ = 0.284 of exact exchange, by the film's calculated ε∞, and HISS is a double range-separated hybrid. An even number of electrons was relaxed without spin, and then tested for a lower magnetic state in r²SCAN, but not in the hybrids. \"HSE06, relaxed\" is no single point, but has each structure converged again in HSE06. At each charge DFT relaxed starting structures about the site. Where a first round of those gave a form of the wanted sort, with an even number of electrons, a learned potential proposed more. The lowest form of that sort was taken, which needn't be the lowest in the cell. Where hops were searched, it then settled, step by step, into any lower minimum that it reaches with its charge kept, either over less than 0.2 eV or, if that minimum is no hop away, by a way no higher than its lowest hop. The film wasn't annealed about it. Only the ion F⁻ was searched, between the film's atoms or in the place of an O that it pushes out. The first starts lay within about 3.5 Å of the chosen O, and were followed wherever they relaxed to. A formation energy has the Fermi level at the same method's conduction edge, counts F from ½F₂ at rest, and has Kumagai and Oba's correction for a charge's images. The edges are from a 2×2×2 mesh through Γ. Electrons that spread over more than a quarter of the atoms are the band's, and give no value. Atoms' charges and spins, lengths and harmonic wavenumbers are r²SCAN's, the last with all but the defect's own atoms held. A free energy adds the ideal gases, those atoms' modes and an O₂'s spin states, less the chosen O's three modes for each O of the film that those atoms include or replace, and no other change in the film's vibrations or edges. To see whether the glass itself had relaxed, each of r²SCAN's forms was undone and relaxed, which can miss a gain. A form one hop away wasn't, and may include one. It's the end of a hop that was recorded, and others may end lower. In, Ga and Zn count as bonded to O, F or N within 2.65, 2.35 and 2.5 Å, and to Cl within 0.35 more. Two anions are bonded within 2.1 Å, or 2.3 with Cl. A metal's count of O leaves out an added O₂. Its bond to O is broken or made if it passes that length by 0.15 Å on both sides. Coordinates are in Å from the middle of the defect's anions, or from the O that has most of a lone hole, as are a form's distances to the chosen site and to other forms. The film's change leaves out any atom that is added or taken out, with its bonds.", "film's_making": "The film is modelled by 8 cubic, periodic and stoichiometric cells of 180 atoms, with no surface and no hydrogen of their own. A learned potential cooled each from a melt, at 10 K/ps from 1,900 to 700 K, at no pressure. r²SCAN relaxed the cells to zero pressure, though a cube keeps a shear stress of about 1 GPa, and aged them: it put a vacancy (neutral, and +2) or a proton at each O, or a hydride beside each metal atom, relaxed, undid that and relaxed again, and kept any form that was over 0.04 eV lower with no O–O or metal–metal bond. A wider search can still find lower ones. A sputtered or ALD film isn't made so, and its structure may differ.", "known_errors": "At 30 sites of ten such defects in three compositions, r²SCAN's search was repeated with up to twice the starts and other random shakes. Of their 55 forms, 51 kept their energy within 0.05 eV. The other four differed by 0.3 to 0.5 eV (20 to 35% of r²SCAN's mean gap), two each way, so a search can miss a lower form. In cells four times as large, relaxed again in r²SCAN at the lower cutoff and with no new search, 55 formation energies moved by 0.13 eV, and 39 levels by 0.12 (root mean squares; both about 9% of that gap). Those of charged added O, of two holes and of two trapped electrons moved by up to 0.5. At the same structures, 16 r²SCAN levels differed in VASP by 0.04 eV, and 47 formation energies by 0.08 (root mean squares; 3 and 6% of that gap).", "lab_check": "No energy or level of this defect in an amorphous film was compared with a measurement, so those and their trends with composition are unchecked. In crystals, the enthalpies of making ZnF₂ and GaF₃ from their metals' oxides and F₂, with O₂ given off, were compared with measured ones, at 298 K and with r²SCAN's harmonic modes. HSE06's were 2.5% off (0.05 eV for each F; a root mean square), within our bar of 0.2 eV, r²SCAN's and DD-PBE0's 3%, and HISS's 6%. HSE06's gap of amorphous InGaZnO₄ is 21% under measured ones, and DD-PBE0's and HISS's are 8 to 9% over.", "cell": {"atoms": "In24 Ga48 O108", "side_Å": 13.1, "film's_density_g/cm³": 5.82}, "site": "cell 4, site 93, an O that was chosen at random, apart from its cell's others", "cell's_gap_eV": {"r²SCAN": 1.86, "HSE06": 2.96, "DD-PBE0": 4.0, "HISS": 3.95, "HSE06, relaxed": 3.01}, "calculated_static_permittivity_in_the_correction": 12.8, "charges": [{"charge": "−1", "starting_structures": "45", "it_is": "a fluoride ion", "its_anions": [{"atom": "F", "its_metals_(and_how_many_O_each_has)": "In at 2.11 Å (4 O), In at 2.13 Å (5 O)", "Bader_charge_e": -0.77}], "from_the_chosen_site_Å": 3.52, "film's_change": {"furthest_move": "In by 1.73 Å", "move_over_0.5_Å": "2 In and 4 O", "bonds_broken": "4 In–O and 1 Ga–O", "bonds_made": "4 In–O"}, "atoms_within_3.5_Å_xyz": "F 0.00 0.00 0.00; In -0.24 0.46 2.04; In 0.00 1.95 -0.85; O -1.37 1.98 1.10; O 1.88 1.92 0.30; O 1.69 -2.00 -0.84; O -0.95 -1.49 2.12; O -1.60 -2.14 -0.99; O -1.97 1.47 -1.52; Ga -2.16 -1.93 0.79; O 1.29 1.44 -2.45; O -0.55 -0.78 -3.16; In 0.32 -2.47 -2.23; Ga 2.98 0.82 1.32; In -2.46 -0.59 -2.25; O 1.74 0.73 2.81; O -3.36 -0.48 0.68", "its_own_atoms'_wavenumbers_cm⁻¹": [390, 377, 179], "formation_energy_eV": {"r²SCAN": -3.25, "HSE06": -3.12, "DD-PBE0": -3.6, "HISS": -3.78, "HSE06, relaxed": -3.15}, "of_which_the_images'_correction_in_r²SCAN_eV": 0.06, "to_add_for_a_free_energy_eV": {"against": "1 bar of F₂"}}], "notes": ["At charge −1, the film doesn't go back once the defect is undone, but in r²SCAN stays 0.28 eV over where it began."], "note_on_the_runs": "A run of rough relaxations has up to four, with the time of all and the steps of the longest.", "run_times": ["rough r²SCAN relaxations of a search, in our DFT code, 14 runs (180 to 181 atoms): 175 to 3,412 s each on 4 vCPUs (AMD EPYC, Intel Xeon).", "relaxations with a learned potential, and not DFT (181 atoms): 9 s on one shared H100.", "r²SCAN relaxation and single point, in our DFT code, 2 runs (180 to 181 atoms): 220 to 266 s each on 8 vCPUs (AMD EPYC, Intel Xeon).", "single points in HSE06, DD-PBE0, HISS, with the search for lower states, in our DFT code (181 atoms): 44 s on one H100.", "HSE06 relaxation and single point, in our DFT code (181 atoms): 32 s on one H100.", "r²SCAN force constants by finite differences, in our DFT code, 2 runs (180 to 181 atoms): 274 to 693 s each on 8 vCPUs (AMD EPYC, Intel Xeon).", "the molecule F₂ in each method, with its modes, in our DFT code (2 atoms): 392 s on 8 vCPUs (Intel Xeon).", "rough r²SCAN relaxations of a search, in our DFT code (180 atoms): 8 s on one H200.", "r²SCAN relaxation and single point, in our DFT code (180 atoms): 12 s on one H200.", "single points in HSE06, DD-PBE0, HISS, with the search for lower states, in our DFT code (180 atoms): 38 s on one H200.", "HSE06 relaxation and single point, in our DFT code (180 atoms): 19 s on one H200.", "single points in r²SCAN, HSE06, DD-PBE0, HISS, with the search for lower states, in our DFT code (180 atoms): 125 s on one H200.", "single points in HSE06, with the search for lower states, in our DFT code (180 atoms): 38 s on one H200."]}